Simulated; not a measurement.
{"formula": "TaNbPd", "space_group": "I4mm", "property": "optical response and colour of a metal", "method": {"name": "r²SCAN", "program": "dft", "known_error": "In our tests on 21 metals, its reflectance near 633 nm missed the measured one by 4 percentage points in the median, but by 19 to 28 in copper, TiN and AuAl₂, and in an earlier test by 38 in VN."}, "notes": ["The spectrum is that of independent particles, without local fields or spin–orbit coupling. The free electrons' damping isn't calculated, but taken as 0.1 eV. The transitions between bands are smeared by 0.1 eV, and their lifetimes, which would smooth peaks and dips, are left out.", "A reflectance is a flat surface's at normal incidence, and the colour is that of its mirror reflection in daylight. They and ε are means over polarisations. The film is free-standing and has that mean ε, and the sunlight is AM1.5G. The sphere is far smaller than the wavelength, and a value for a range is a mean over photon energy.", "The lowest plasmon is taken as the first energy at which ε₁ rises through zero with an ε₂ under 2, or under 5 if that zero is sharp. The strongest peak of energy loss can lie far higher. Over 8 eV ε₁ often grazes zero, so the plasmon can be many eV wide, and another zero could have counted. Its energy hasn't been tested against measurement."], "caution": "The crystal's structure or ground state is in some doubt; see the notes after the results.", "structure": {"cell": {"a": 2.804, "c": 12.807}, "sites": [["Ta", "2a", 0, 0, 0], ["Nb", "2a", 0, 0, 0.3228], ["Pd", "2a", 0, 0, 0.659]], "relaxed_in": "r²SCAN", "starting_structure": "a calculated one from the Alexandria database"}, "values": {"unscreened_plasma_energy_of_free_electrons_eV": 5.78, "least_unscreened_plasma_energy_over_polarisations_eV": 5.29, "polarisation_of_plasmon_and_onset": "across c", "lowest_plasmon_eV": 15.34, "interband_onset_eV": null, "reflectance_percent": {"450 nm": 57, "550 nm": 60, "633 nm": 63, "650 nm": 63}, "permittivity_at_633_nm": {"ε1": -5.4, "ε2": 29}, "interband_ε2": {"0.5 eV": 39, "0.75 eV": 41, "1 eV": 47, "1.25 eV": 48, "1.5 eV": 37, "2 eV": 28, "3 eV": 19, "5 eV": 14}, "plasmonic_quality_−ε1/ε2_at_633_nm": 0.18, "colour_CIELAB": {"L*": 82, "a*": 1, "b*": 3, "C*": 3}, "sunlight_absorbed_by_an_opaque_piece_percent": 36, "daylight_through_a_10_nm_film_percent": 17, "width_of_hyperbolic_range_eV": 0.0, "absorption_of_a_small_sphere_in_water_um2_per_um3": {"400 to 700 nm": 12, "700 to 1350 nm": 3.5}, "mean_interband_ε2_from_800_to_2500_nm": 43}, "ground_state": {"method": "r²SCAN", "program": "dft", "energy_above_hull_meV_per_atom": 43, "magnetic_order": "none"}, "notes_on_the_results": {"notes": ["The free electrons' plasma energy is 5.78 eV (6.0 across c and 5.3 along c). The plasmon is given for light polarised across c, where the crystal conducts best. With the transitions between bands, the lowest plasmon lies at 15.34 eV, where that polarisation's ε₁ rises through zero and ε₂, with the free electrons' part, is 1.5.", "Up to 8 eV, the mean ε₂ of the transitions between bands has a local peak of 47 at 1.1 eV. For light polarised across c, the ε₂ of the transitions between bands is already over 1 at 0.3 eV, the lowest energy that is looked at, so no onset is given. A clear window, in which it stays under 1 just above the plasmon, is looked for only where the plasmon lies under 5 eV.", "The absorption of a small sphere of it in water has no strong, clear peak between 0.5 and 5 eV, but rises to 36 μm² per μm³ by 5 eV. The sphere's plasmon needs ε₁ near −3.5 and a small ε₂.", "From 3.51 eV to 4.45 eV, ε₁ is negative for one polarisation and positive for another, and that is the widest of several such stretches. But to count as hyperbolic it has to be larger in size than ε₂ in both, and no such range is 0.05 eV wide. Within that stretch it comes nearest at 4.20 eV, where ε is −4.5 + 15i across c and 5.2 + 12i along c.", "The remaining notes are on the crystal's structure and ground state.", "The crystal lies 43 meV per atom above another structure of this formula, one from Alexandria in space group P4/nmm."]}, "run_times": {"this_property": ["r²SCAN single point with independent-particle optics (3 atoms, 1,125 k-points, 54 bands, k·p interpolation between the k-points): 48 s on 4 vCPUs (Intel Xeon)."]}}